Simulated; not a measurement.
{"formula": "Ba3TiS5", "space_group": "I4/mcm", "property": "infrared spectrum", "method": {"name": "r²SCAN+rVV10, from the harmonic vibrations at Γ and the Born charges, with the response to a field in r²SCAN", "program": "dft", "known_error": "In our tests of r²SCAN on 200 measured infrared and Raman lines of 41 crystals, half of the frequencies were within 1.6% and nine in ten within 7%, soft ones worst, but no intensity was compared with a measurement."}, "notes": ["By symmetry, the optical modes are 3A1g + 2B1g + 4B2g + 6Eg, seen in Raman spectra alone; 5A2u + 8Eu, seen in infrared spectra alone; and 2A1u + 3A2g + 3B1u + B2u, seen in neither.", "The lines are at their harmonic, transverse frequencies. Stability away from Γ wasn't calculated. Intensities are areas, averaged over directions and for a mole of the formula as it's written. A relative one has the largest as 100, and is null where symmetry forbids the line. Brackets give the direction of the field that is absorbed. Only the main shares of the kinetic energy are given. A line with no motion named may still stretch bonds.", "The remaining notes are on the crystal's structure and ground state.", "The gap in r²SCAN+rVV10 is typically 20 to 30% too narrow, by our tests."], "structure": {"cell": {"a": 8.421, "c": 13.869}, "sites": [["Ba", "4a", 0, 0, 0.25], ["Ba", "8h", 0.1612, 0.6612, 0], ["Ti", "4b", 0, 0.5, 0.25], ["S", "4c", 0, 0, 0], ["S", "16l", 0.1492, 0.6492, 0.3478]], "relaxed_in": "r²SCAN+rVV10", "starting_structure": "a measured one from the Crystallography Open Database"}, "values": {"infrared_active_lines": 13, "strongest_line_cm-1": 462, "its_intensity_km_per_mol": 1023, "total_intensity_km_per_mol": 3660, "highest_polar_longitudinal_frequency_cm-1": 500, "lines": [{"frequency_cm-1": 50, "symmetry": "A2g", "relative_intensity": null, "raman_active": false, "kinetic_energy": "Ba 99%"}, {"frequency_cm-1": 53, "symmetry": "A2u (∥ c)", "relative_intensity": 13, "raman_active": false, "kinetic_energy": "Ba 79%, S 19%"}, {"frequency_cm-1": 59, "symmetry": "Eg", "relative_intensity": null, "raman_active": true, "kinetic_energy": "Ba 81%"}, {"frequency_cm-1": 67, "symmetry": "Eg", "relative_intensity": null, "raman_active": true, "kinetic_energy": "Ba 81%"}, {"frequency_cm-1": 70, "symmetry": "Eu (⊥ c)", "relative_intensity": 6, "raman_active": false, "kinetic_energy": "Ba 94%"}, {"frequency_cm-1": 74, "symmetry": "B1g", "relative_intensity": null, "raman_active": true, "kinetic_energy": "Ba 99%"}, {"frequency_cm-1": 81, "symmetry": "Eu (⊥ c)", "relative_intensity": 0, "raman_active": false, "kinetic_energy": "Ba 69%, S 29%"}, {"frequency_cm-1": 88, "symmetry": "B1u", "relative_intensity": null, "raman_active": false, "kinetic_energy": "Ba 97%"}, {"frequency_cm-1": 97, "symmetry": "B2g", "relative_intensity": null, "raman_active": true, "kinetic_energy": "Ba 68%, S 19%"}, {"frequency_cm-1": 99, "symmetry": "B2u", "relative_intensity": null, "raman_active": false, "kinetic_energy": "S 100%", "motion": "turns TiS₄ groups"}, {"frequency_cm-1": 102, "symmetry": "A2g", "relative_intensity": null, "raman_active": false, "kinetic_energy": "S 93%", "motion": "turns TiS₄ groups"}, {"frequency_cm-1": 102, "symmetry": "Eu (⊥ c)", "relative_intensity": 4, "raman_active": false, "kinetic_energy": "S 78%, Ba 18%", "motion": "turns TiS₄ groups"}, {"frequency_cm-1": 104, "symmetry": "A1u", "relative_intensity": null, "raman_active": false, "kinetic_energy": "S 100%"}, {"frequency_cm-1": 104, "symmetry": "A1g", "relative_intensity": null, "raman_active": true, "kinetic_energy": "Ba 100%"}, {"frequency_cm-1": 113, "symmetry": "A2u (∥ c)", "relative_intensity": 21, "raman_active": false, "kinetic_energy": "S 83%"}, {"frequency_cm-1": 114, "symmetry": "A2g", "relative_intensity": null, "raman_active": false, "kinetic_energy": "Ba 94%"}, {"frequency_cm-1": 116, "symmetry": "Eg", "relative_intensity": null, "raman_active": true, "kinetic_energy": "S 69%, Ba 28%"}, {"frequency_cm-1": 119, "symmetry": "Eu (⊥ c)", "relative_intensity": 57, "raman_active": false, "kinetic_energy": "S 51%, Ba 43%"}, {"frequency_cm-1": 136, "symmetry": "A2u (∥ c)", "relative_intensity": 29, "raman_active": false, "kinetic_energy": "S 61%, Ba 35%"}, {"frequency_cm-1": 138, "symmetry": "Eg", "relative_intensity": null, "raman_active": true, "kinetic_energy": "S 82%", "motion": "turns TiS₄ groups"}, {"frequency_cm-1": 148, "symmetry": "B1g", "relative_intensity": null, "raman_active": true, "kinetic_energy": "S 99%", "motion": "bends TiS₄ groups"}, {"frequency_cm-1": 163, "symmetry": "B1u", "relative_intensity": null, "raman_active": false, "kinetic_energy": "S 98%", "motion": "bends TiS₄ groups"}, {"frequency_cm-1": 164, "symmetry": "B2g", "relative_intensity": null, "raman_active": true, "kinetic_energy": "S 56%, Ba 30%", "motion": "shifts TiS₄ groups"}, {"frequency_cm-1": 179, "symmetry": "Eu (⊥ c)", "relative_intensity": 4, "raman_active": false, "kinetic_energy": "S 83%, Ti 16%"}, {"frequency_cm-1": 185, "symmetry": "A1u", "relative_intensity": null, "raman_active": false, "kinetic_energy": "S 100%", "motion": "bends TiS₄ groups"}, {"frequency_cm-1": 190, "symmetry": "Eg", "relative_intensity": null, "raman_active": true, "kinetic_energy": "S 74%, Ti 21%", "motion": "bends TiS₄ groups"}, {"frequency_cm-1": 191, "symmetry": "Eu (⊥ c)", "relative_intensity": 45, "raman_active": false, "kinetic_energy": "S 87%"}, {"frequency_cm-1": 203, "symmetry": "A1g", "relative_intensity": null, "raman_active": true, "kinetic_energy": "S 100%", "motion": "bends TiS₄ groups"}, {"frequency_cm-1": 207, "symmetry": "A2u (∥ c)", "relative_intensity": 0, "raman_active": false, "kinetic_energy": "S 64%, Ti 31%", "motion": "bends TiS₄ groups"}, {"frequency_cm-1": 221, "symmetry": "Eu (⊥ c)", "relative_intensity": 0, "raman_active": false, "kinetic_energy": "S 88%"}, {"frequency_cm-1": 222, "symmetry": "B2g", "relative_intensity": null, "raman_active": true, "kinetic_energy": "S 75%, Ti 22%", "motion": "bends TiS₄ groups"}, {"frequency_cm-1": 413, "symmetry": "A1g", "relative_intensity": null, "raman_active": true, "kinetic_energy": "S 100%", "motion": "stretches Ti–S symmetrically"}, {"frequency_cm-1": 415, "symmetry": "B1u", "relative_intensity": null, "raman_active": false, "kinetic_energy": "S 100%", "motion": "stretches Ti–S symmetrically"}, {"frequency_cm-1": 462, "symmetry": "Eu (⊥ c)", "relative_intensity": 100, "raman_active": false, "kinetic_energy": "S 54%, Ti 46%", "motion": "stretches Ti–S antisymmetrically"}, {"frequency_cm-1": 462, "symmetry": "Eg", "relative_intensity": null, "raman_active": true, "kinetic_energy": "S 51%, Ti 49%", "motion": "stretches Ti–S antisymmetrically"}, {"frequency_cm-1": 467, "symmetry": "A2u (∥ c)", "relative_intensity": 77, "raman_active": false, "kinetic_energy": "Ti 51%, S 49%", "motion": "stretches Ti–S antisymmetrically"}, {"frequency_cm-1": 471, "symmetry": "B2g", "relative_intensity": null, "raman_active": true, "kinetic_energy": "Ti 51%, S 49%", "motion": "stretches Ti–S antisymmetrically"}]}, "ground_state": {"method": "r²SCAN+rVV10", "program": "dft", "energy_above_hull_meV_per_atom": 0, "magnetic_order": "none"}, "notes_on_the_results": {"notes": ["The Born charges, as means over directions and each element's atoms, are 2.76 for Ba, 2.87 for Ti and −2.23 for S."]}, "run_times": {"this_property": ["r²SCAN+rVV10 finite-difference Γ-point phonons with their ground state (18 atoms, 32 k-points): 3.1 min on 16 vCPUs (Intel Xeon).", "r²SCAN DFPT permittivity and Born charges with their ground state (18 atoms, 32 k-points, 32-point k-mesh for the density and further k-points of its own for the field's response): 24 s on 16 vCPUs (AMD EPYC).", "Together these used 55 vCPU-minutes."]}}